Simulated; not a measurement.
{"formula": "Rh3Zn2In2", "space_group": "C2/m", "property": "electric field gradients and quadrupole couplings", "method": {"name": "r²SCAN", "program": "dft", "known_error": "In our tests on 74 crystals, 83 quadrupole couplings of various elements lay typically 10% from the measured ones, and within 25% four times in five, though small ones can be far off."}, "notes": ["The gradients are for atoms at rest. Vzz is the tensor's principal value of largest size. A coupling is the size of eQVzz/h, for the isotope's tabulated quadrupole moment Q (Stone, IAEA, INDC(NDS)-0833, 2021). A site's number counts its element's sites in the structure's order.", "Spin–orbit coupling is left out, which can move the gradients at and beside In. In our tests it moved some heavy elements' by next to nothing, and Bi's in Bi₂Se₃ by over half."], "caution": "Some of these results are doubtful; see the notes after them.", "values": {"sites": {"Rh1": {"Vzz_1e21_V_per_m2": -2.76, "asymmetry": 0.06}, "Rh2": {"Vzz_1e21_V_per_m2": 1.67, "asymmetry": 0.93}, "Zn": {"Vzz_1e21_V_per_m2": -5.06, "asymmetry": 0.67, "isotope": "67Zn", "quadrupole_coupling_size_MHz": 14.9, "highest_NQR_line_MHz": 4.17}, "In": {"Vzz_1e21_V_per_m2": 10.6, "asymmetry": 0.29, "Vzz_axis": "towards a neighbouring Rh", "isotope": "115In", "quadrupole_coupling_size_MHz": 198, "highest_NQR_line_MHz": 32.8}}}, "structure": {"cell": {"a": 7.714, "b": 4.449, "c": 7.537, "beta": 120.19}, "sites": [["Rh", "2a", 0, 0, 0], ["Rh", "4i", 0.4713, 0, 0.2732], ["Zn", "4i", 0.1962, 0, 0.3932], ["In", "4i", 0.2533, 0, 0.8421]], "relaxed_in": "r²SCAN", "starting_structure": "a calculated one from the Alexandria database"}, "ground_state": {"method": "r²SCAN", "program": "dft", "energy_above_hull_meV_per_atom": 102, "magnetic_order": "none"}, "notes_on_the_results": {"notes": ["By Löwdin's projections, In's p orbital along the axis of Vzz holds 0.73 electrons, and the two across it 0.80 each on average. These counts move charge from anions to cations, so they compare only between sites with like neighbours, and to about 0.03 electron. In our tests an imbalance of under 0.2 electron followed the gradient poorly.", "At Rh1, Rh2 and Zn, a coarser mesh of k-points may change the gradient by up to a quarter, or by 0.04 × 10²¹ V/m² where it is small.", "Where the asymmetry is near 1, Vzz's sign and axis say little."]}, "run_times": {"this_property": ["r²SCAN single point with electric field gradients, 2 runs (7 atoms): 14 s (1,764 k-points) and 25 s (3,564 k-points) on 16 vCPUs (AMD EPYC).", "r²SCAN single point (7 atoms, 768 k-points): 24 s on 4 vCPUs (AMD EPYC).", "Together these used 12 vCPU-minutes."]}}